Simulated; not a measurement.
{"formula": "Re2Sb4O13", "space_group": "P-1", "property": "electric field gradients and quadrupole couplings", "method": {"name": "r²SCAN+rVV10", "program": "dft", "known_error": "In our tests on 74 crystals, 83 quadrupole couplings of various elements lay typically 10% from the measured ones, and within 25% four times in five, though small ones can be far off."}, "notes": ["The gradients are for atoms at rest. Vzz is the tensor's principal value of largest size. A coupling is the size of eQVzz/h, for the isotope's tabulated quadrupole moment Q (Stone, IAEA, INDC(NDS)-0833, 2021). A site's number counts its element's sites in the structure's order. The gradients are calculated with harder PAW data than usual, which can change the gradients at elements other than Re by about a tenth.", "Spin–orbit coupling is left out, which can move the gradients at and beside Re and Sb. In our tests it moved some heavy elements' by next to nothing, and Bi's in Bi₂Se₃ by over half.", "The remaining notes are on the crystal's structure and ground state.", "The gap in r²SCAN+rVV10 is typically 20 to 30% too narrow, by our tests."], "caution": "Some of these results are doubtful; see the notes after them.", "structure": {"cell": {"a": 7.693, "b": 9.247, "c": 9.848, "alpha": 73.16, "beta": 69.16, "gamma": 66.43}, "sites": [["Re", "2i", 0.1587, 0.1706, 0.1332], ["Re", "2i", 0.3166, 0.0415, 0.7242], ["Sb", "2i", 0.2066, 0.7703, 0.4583], ["Sb", "2i", 0.2123, 0.3915, 0.3946], ["Sb", "2i", 0.3026, 0.6559, 0.0683], ["Sb", "2i", 0.3223, 0.4618, 0.766], ["O", "2i", 0.0507, 0.6825, 0.9131], ["O", "2i", 0.0748, 0.596, 0.5039], ["O", "2i", 0.1528, 0.2009, 0.3016], ["O", "2i", 0.1422, 0.1217, 0.8747], ["O", "2i", 0.1571, 0.5163, 0.2089], ["O", "2i", 0.1504, 0.9804, 0.1679], ["O", "2i", 0.204, 0.0704, 0.5904], ["O", "2i", 0.3489, 0.6446, 0.6077], ["O", "2i", 0.3738, 0.1883, 0.0047], ["O", "2i", 0.3813, 0.6418, 0.2984], ["O", "2i", 0.4214, 0.5061, 0.9097], ["O", "2i", 0.4295, 0.8395, 0.7756], ["O", "2i", 0.4882, 0.1418, 0.652]], "relaxed_in": "r²SCAN+rVV10", "starting_structure": "a measured one from the Crystallography Open Database"}, "values": {"sites": {"Re1": {"Vzz_1e21_V_per_m2": 17.3, "asymmetry": 0.13, "Vzz_axis": "towards a neighbouring O", "isotope": "187Re", "quadrupole_coupling_size_MHz": 813, "highest_NQR_line_MHz": 243}, "Re2": {"Vzz_1e21_V_per_m2": -3.59, "asymmetry": 0.97, "isotope": "187Re", "quadrupole_coupling_size_MHz": 168, "highest_NQR_line_MHz": 44.7}, "Sb1": {"Vzz_1e21_V_per_m2": -42.0, "asymmetry": 0.58, "isotope": "121Sb", "quadrupole_coupling_size_MHz": 552, "highest_NQR_line_MHz": 157}, "Sb2": {"Vzz_1e21_V_per_m2": -42.8, "asymmetry": 0.65, "isotope": "121Sb", "quadrupole_coupling_size_MHz": 561, "highest_NQR_line_MHz": 157}, "Sb3": {"Vzz_1e21_V_per_m2": -41.3, "asymmetry": 0.51, "isotope": "121Sb", "quadrupole_coupling_size_MHz": 542, "highest_NQR_line_MHz": 155}, "Sb4": {"Vzz_1e21_V_per_m2": -38.9, "asymmetry": 0.51, "isotope": "121Sb", "quadrupole_coupling_size_MHz": 511, "highest_NQR_line_MHz": 147}, "O1": {"Vzz_1e21_V_per_m2": 3.53, "asymmetry": 0.62, "isotope": "17O", "quadrupole_coupling_size_MHz": 2.18, "highest_NQR_line_MHz": 0.615}, "O2": {"Vzz_1e21_V_per_m2": -8.41, "asymmetry": 0.17, "isotope": "17O", "quadrupole_coupling_size_MHz": 5.2, "highest_NQR_line_MHz": 1.55}, "O3": {"Vzz_1e21_V_per_m2": 4.2, "asymmetry": 0.36, "isotope": "17O", "quadrupole_coupling_size_MHz": 2.6, "highest_NQR_line_MHz": 0.76}, "O4": {"Vzz_1e21_V_per_m2": 2.72, "asymmetry": 0.17, "isotope": "17O", "quadrupole_coupling_size_MHz": 1.68, "highest_NQR_line_MHz": 0.502}, "O5": {"Vzz_1e21_V_per_m2": 9.57, "asymmetry": 0.6, "isotope": "17O", "quadrupole_coupling_size_MHz": 5.92, "highest_NQR_line_MHz": 1.67}, "O6": {"Vzz_1e21_V_per_m2": 2.6, "asymmetry": 0.46, "isotope": "17O", "quadrupole_coupling_size_MHz": 1.61, "highest_NQR_line_MHz": 0.464}, "O7": {"Vzz_1e21_V_per_m2": 2.29, "asymmetry": 0.37, "isotope": "17O", "quadrupole_coupling_size_MHz": 1.41, "highest_NQR_line_MHz": 0.414}, "O8": {"Vzz_1e21_V_per_m2": 10.1, "asymmetry": 0.28, "isotope": "17O", "quadrupole_coupling_size_MHz": 6.24, "highest_NQR_line_MHz": 1.85}, "O9": {"Vzz_1e21_V_per_m2": 2.38, "asymmetry": 0.8, "isotope": "17O", "quadrupole_coupling_size_MHz": 1.48, "highest_NQR_line_MHz": 0.404}, "O10": {"Vzz_1e21_V_per_m2": -7.55, "asymmetry": 0.95, "isotope": "17O", "quadrupole_coupling_size_MHz": 4.67, "highest_NQR_line_MHz": 1.25}, "O11": {"Vzz_1e21_V_per_m2": -9.3, "asymmetry": 0.27, "isotope": "17O", "quadrupole_coupling_size_MHz": 5.75, "highest_NQR_line_MHz": 1.7}, "O12": {"Vzz_1e21_V_per_m2": 2.27, "asymmetry": 0.61, "isotope": "17O", "quadrupole_coupling_size_MHz": 1.4, "highest_NQR_line_MHz": 0.396}, "O13": {"Vzz_1e21_V_per_m2": 3.87, "asymmetry": 0.18, "isotope": "17O", "quadrupole_coupling_size_MHz": 2.4, "highest_NQR_line_MHz": 0.714}}}, "ground_state": {"method": "r²SCAN+rVV10", "program": "dft", "energy_above_hull_meV_per_atom": 41, "magnetic_order": "none"}, "notes_on_the_results": {"notes": ["By Löwdin's projections, Re1's d orbitals hold 4.59 electrons, and dxy + dx²−y² − (dxz + dyz)/2 − dz² is +0.05, with z along the axis of Vzz; Re2's d orbitals hold 4.61 electrons, and dxy + dx²−y² − (dxz + dyz)/2 − dz² is −0.01, with z along the axis of Vzz. These counts move charge from anions to cations, so they compare only between sites with like neighbours, and to about 0.03 electron. A positive imbalance makes Vzz more positive, but uneven p orbitals, which aren't counted, often outweigh it.", "Where the asymmetry is near 1, Vzz's sign and axis say little."]}, "run_times": {"this_property": ["r²SCAN+rVV10 single point with electric field gradients (38 atoms, 80 k-points, 800 eV cutoff): 2.5 min on 16 vCPUs (Intel Xeon).", "r²SCAN+rVV10 single point (38 atoms, 80 k-points): 56 s on 16 vCPUs (AMD EPYC).", "Together these used 54 vCPU-minutes."]}}